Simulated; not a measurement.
{"formula": "NaLiCu2F8", "space_group": "I422", "property": "effective masses", "method": {"name": "r²SCAN without spin–orbit coupling or phonons, as the bare bands' conductivity masses, averaged over each edge's carriers at 300 K", "program": "The DFT code and BoltzTraP2 26.3.1"}, "notes": ["A carrier's mass is the harmonic mean over directions.", "The distance to the next band is the least at one k-point, among the states within 0.1 eV of the edge.", "Coordinates of k are in the reciprocal axes of the conventional cell.", "The remaining notes are on the crystal's structure and ground state.", "In our tests on oxides and fluorides of Cu or Ag that is beyond divalent, the gap in r²SCAN was typically 45 to 65% narrower than HSE06's, which may itself be too wide."], "caution": "Some of these results are doubtful; see the notes after them.", "values": {"electron_mass_mₑ": 3.5, "electron_masses_by_direction_mₑ": {"in the ab plane": 7.2, "along c": 1.8}, "electron_density_of_states_mass_mₑ": 13, "effective_density_of_conduction_states_at_300_K_per_cm3": 1.2e+21, "conduction_bottom_at": "zone-boundary point k = (0.5, 0.5, 0)", "distance_to_the_next_conduction_band_eV": 0.0, "hole_mass_mₑ": 5.7, "hole_masses_by_direction_mₑ": {"in the ab plane": 4.7, "along c": 10}, "hole_density_of_states_mass_mₑ": 5.5, "effective_density_of_valence_states_at_300_K_per_cm3": 3.2e+20, "valence_top_at": "zone-boundary point k = (0, 0, 1)", "distance_to_the_next_valence_band_eV": 0.02}, "structure": {"cell": {"a": 5.249, "c": 9.781}, "sites": [["Na", "2a", 0, 0, 0], ["Li", "2b", 0, 0, 0.5], ["Cu", "4d", 0, 0.5, 0.25], ["F", "16k", 0.1641, 0.324, 0.625]], "relaxed_in": "r²SCAN", "starting_structure": "a calculated one, made by putting other elements into a structure from the Materials Project or the Crystallography Open Database and relaxing it with the learned potential PET-OMat"}, "ground_state": {"method": "r²SCAN", "program": "dft", "energy_above_hull_meV_per_atom": 65, "magnetic_order": "none"}, "notes_on_the_results": {"notes": ["The gap of these bands, 1.67 eV, is well under HSE06's with spin–orbit coupling, 3.83, but HSE06 can overstate the gaps of such compounds, so either may be the nearer."], "on_the_method": {"known_error": "We have no test on bands as narrow as its electrons' and holes', whose masses depend strongly on the functional, and whose real carriers often hop as small polarons."}}, "run_times": {"this_property": ["r²SCAN single point with band energies, 2 runs (12 atoms, 75 k-points): 8 s (bands at 1 k-point) and 9 s (bands at 50 k-points) on 4 vCPUs (Intel Xeon).", "r²SCAN single point with band energies, 4 runs (12 atoms, 75 k-points): from 9 s (bands at 320 k-points) to 24 s (bands at 249 k-points) on 16 vCPUs, summing to 55 s.", "BoltzTraP2, band interpolation and Boltzmann transport (12 atoms, 8 bands, 540 irreducible k-points): 10 s on 4 vCPUs (AMD EPYC).", "Together these used 16 vCPU-minutes."]}}